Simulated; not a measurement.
{"film": "amorphous InGaZnO₄ of low density (4.75 g/cm³)", "defect": "one added O", "series": "Added O atoms in amorphous InGaZnO₄ of low density (4.75 g/cm³), from site to site", "method": "Plane-wave PAW DFT in our DFT code, at the one k-point (¼, ¼, ¼) and at the film's own fixed lattice. r²SCAN found the structures, with the middle of a smooth cutoff at 330 eV in the searches and then at 540 eV. HSE06, DD-PBE0 and HISS are single points at those structures, at 510 eV. DD-PBE0 has 1/ε∞ = 0.337 of exact exchange, by the film's calculated ε∞, and HISS is a double range-separated hybrid. An even number of electrons was relaxed without spin, and then tested for a lower magnetic state in r²SCAN, but in the hybrids only at a peroxide's saddles with a narrow gap. \"HSE06, relaxed\" is no single point, but has each structure converged again in HSE06. At each charge DFT relaxed starting structures about the site. Where a first round of those gave a form of the wanted sort, with an even number of electrons, a learned potential proposed more. The lowest form of that sort was taken, which needn't be the lowest in the cell. Where hops were searched, it then settled, step by step, into any lower minimum that it reaches with its charge kept, either over less than 0.2 eV or, if that minimum is no hop away, by a way no higher than its lowest hop. The film wasn't annealed about it. At −2 the added O is an oxide ion like the rest, and is taken to be the one that is left over when all O are matched to the perfect film's sites by the least movement. At 0 two O are bonded, as a peroxide. The first starts lay within about 3.5 Å of the chosen O, and were followed wherever they relaxed to. The charge −1, which has one hole within 4.2 Å of the added O, was searched from their forms. A single hole counts as trapped if two atoms have at least 0.45 of its spin in r²SCAN, by Hirshfeld's moments. r²SCAN tends to spread a hole, and to distort the film too little about it. It may find none where a hybrid would, and the hybrids' single points may bind one too weakly. That, or a missed form, would make the correlation energy U too low. So a hole was also relaxed in HSE06 directly, with the metals pushed back from one O near the defect, and the spin set there. It began from r²SCAN's lowest minimum, or from the form with no hole, and r²SCAN's starts may include its result. In \"HSE06, relaxed\", levels and comparisons between sites take the lower of the two forms, unless that hole went over 4.2 Å away. Where it's over 0.1 eV the lower, those comparisons leave out the other methods' values that involve this charge, as a film's means always do. They leave out those values in every method where HSE06's hole didn't stay at the defect, and r²SCAN's lies over 0.2 eV above one that spread or went elsewhere. A formation energy has the Fermi level at the same method's conduction edge, counts O from ½O₂ at rest, and has Kumagai and Oba's correction for a charge's images. A level (q/q′) is the Fermi level at which those charges' lowest forms tie. Unless they say otherwise, levels are counted from the same method's conduction edge in the perfect cell, with its atoms at rest, so a positive one is in the band. The valence edge is that cell's highest filled level, and a level under it means that the holes would rather be in the band. Two charges' forms may lie at different places, and what is calculated from both then includes the energy of that move. The edges are from a 2×2×2 mesh through Γ. Electrons that spread over more than a quarter of the atoms are the band's, and give no value. Atoms' charges and spins, lengths and harmonic wavenumbers are r²SCAN's, the last with all but the defect's own atoms held. A free energy adds the ideal gases, those atoms' modes and an O₂'s spin states, less the chosen O's three modes for each O of the film that those atoms include or replace, and no other change in the film's vibrations or edges. To see whether the glass itself had relaxed, each of r²SCAN's forms was undone and relaxed, which can miss a gain. A form one hop away wasn't, and may include one. It's the end of a hop that was recorded, and others may end lower. In, Ga and Zn count as bonded to O, F or N within 2.65, 2.35 and 2.5 Å, and to Cl within 0.35 more. Two anions are bonded within 2.1 Å, or 2.3 with Cl. A metal's count of O leaves out an added O₂. Its bond to O is broken or made if it passes that length by 0.15 Å on both sides. Coordinates are in Å from the middle of the defect's anions, or from the O that has most of a lone hole, as are a form's distances to the chosen site and to other forms. The film's change leaves out any atom that is added or taken out, with its bonds.", "film's_making": "The film is modelled by 8 cubic, periodic and stoichiometric cells of 168 atoms, with no surface and no hydrogen of their own. A learned potential cooled each from a melt, at 10 K/ps from 1,900 to 700 K, in a swollen box that it then released, which left it less dense, with wider voids. r²SCAN relaxed the cells to zero pressure, though a cube keeps a shear stress of about 1 GPa, and aged them: it put a vacancy (neutral, and +2) or a proton at each O, or a hydride beside each metal atom, relaxed, undid that and relaxed again, and kept any form that was over 0.04 eV lower with no O–O or metal–metal bond. A wider search can still find lower ones. A sputtered or ALD film isn't made so, and its structure may differ.", "known_errors": "At 30 sites of ten such defects in three compositions, r²SCAN's search was repeated with up to twice the starts and other random shakes. Of their 55 forms, 51 kept their energy within 0.05 eV. The other four differed by 0.3 to 0.5 eV (20 to 35% of r²SCAN's mean gap), two each way, so a search can miss a lower form. In cells four times as large, relaxed again in r²SCAN at the lower cutoff and with no new search, 55 formation energies moved by 0.13 eV, and 39 levels by 0.12 (root mean squares; both about 9% of that gap). Those of charged added O, of two holes and of two trapped electrons moved by up to 0.5. At the same structures, 16 r²SCAN levels differed in VASP by 0.04 eV, and 47 formation energies by 0.08 (root mean squares; 3 and 6% of that gap). From each method's conduction edge, 27 two-electron levels of added O, and of N, F or Cl in an O's place, lay on average 0.60 eV higher in r²SCAN than in the RPA with G₀W₀'s edge, and 0.42 higher in HSE06 (20 and 14% of G₀W₀'s gap). DD-PBE0's and HISS's differed from the RPA's by 2 and 4% of it (root mean squares).", "lab_check": "No energy or level of this defect in an amorphous film was compared with a measurement, so those and their trends with composition are unchecked. We found no sound measured energy of a peroxide of In, Ga or Zn. In crystals, the enthalpies of making Li₂O₂, SrO₂ and BaO₂ from their metals' oxides and O₂ were compared with measured ones, at 298 K and with r²SCAN's harmonic modes. HSE06's were too high by 0.29 eV for each added O (a root mean square; 49% of their size), which misses our bar of 0.2 eV, DD-PBE0's by 49%, HISS's by 41% and r²SCAN's by 27%. HSE06's changes between metals were off by 17% of the measured changes, within our bar of 50%. HSE06's gap of amorphous InGaZnO₄ is 21% under measured ones, and DD-PBE0's and HISS's are 8 to 9% over.", "cell": {"atoms": "In24 Ga24 Zn24 O96", "side_Å": 13.65, "film's_density_g/cm³": 4.75}, "site": "cell 3, site 133, an O that was chosen at random, apart from its cell's others", "cell's_gap_eV": {"r²SCAN": 1.5, "HSE06": 2.6, "DD-PBE0": 4.14, "HISS": 3.46, "HSE06, relaxed": 2.64}, "calculated_static_permittivity_in_the_correction": 8.0, "charges": [{"charge": "0", "starting_structures": "42", "it_is": "a peroxide ion", "bonds": ["O–O at 1.505 Å"], "its_anions": [{"atom": "O", "its_metals_(and_how_many_O_each_has)": "Ga at 1.90 Å (4 O), In at 2.28 Å (6 O)", "Bader_charge_e": -0.74}, {"atom": "O", "its_metals_(and_how_many_O_each_has)": "Zn at 2.15 Å (4 O), In at 2.25 Å (6 O), In at 2.26 Å (6 O)", "Bader_charge_e": -0.72}], "from_the_chosen_site_Å": 2.77, "film's_change": {"furthest_move": "O by 0.73 Å", "move_over_0.5_Å": "1 O", "bonds_broken": "1 In–O"}, "atoms_within_3.5_Å_xyz": "O -0.74 -0.12 0.00; O 0.74 0.12 0.00; In 0.36 -2.06 -0.46; Ga -1.55 1.59 -0.13; Zn 1.17 1.66 -1.44; In 1.62 -0.64 1.93; O -0.21 2.73 -0.61; O -0.09 -2.47 1.57; O 0.11 0.80 -2.83; O 0.04 -0.02 3.03; O 2.41 -1.89 0.29; O 0.63 -2.02 -2.51; O -2.65 1.25 -1.54; O -2.23 2.05 1.49; Ga -1.73 0.55 -2.97", "its_own_atoms'_wavenumbers_cm⁻¹": [866, 519, 444, 286, 214, 177], "formation_energy_eV": {"r²SCAN": 0.71, "HSE06": 0.88, "DD-PBE0": 0.84, "HISS": 0.79, "HSE06, relaxed": 0.87}, "to_add_for_a_free_energy_eV": {"against": "0.2 bar of O₂"}}, {"charge": "−1", "starting_structures": "18, of which 16 trapped their charge on other atoms", "its_anions": [{"atom": "O", "its_metals_(and_how_many_O_each_has)": "Zn at 2.08 Å (4 O), In at 2.20 Å (5 O), In at 2.21 Å (6 O), In at 2.38 Å (6 O)", "Bader_charge_e": -1.13, "spin": 0.3}], "atoms_with_at_least_0.1_of_the_hole's_spin": [{"atom": "O", "its_metals_(and_how_many_O_each_has)": "Zn at 2.05 Å (4 O), In at 2.14 Å (6 O), In at 2.31 Å (6 O)", "Bader_charge_e": -1.05, "spin": 0.45, "is_the_defect's_own_atom": false}, {"atom": "O", "its_metals_(and_how_many_O_each_has)": "Zn at 2.08 Å (4 O), In at 2.20 Å (5 O), In at 2.21 Å (6 O), In at 2.38 Å (6 O)", "Bader_charge_e": -1.13, "spin": 0.3, "from_the_first_Å": 2.44, "is_the_defect's_own_atom": true}], "from_the_chosen_site_Å": 3.74, "film's_change": {"furthest_move": "O by 1.50 Å", "move_over_0.5_Å": "10 O, 3 Zn and 1 In", "bonds_broken": "3 In–O and 3 Zn–O", "bonds_made": "4 In–O, 1 Ga–O and 2 Zn–O"}, "atoms_within_3.5_Å_xyz": "O 0.00 0.00 0.00; Zn -0.29 1.77 -1.05; In -1.81 -1.19 -0.38; In -0.02 -0.20 2.20; In 2.10 -0.67 -0.88; O 1.67 -1.18 1.33; O 1.12 0.26 -2.54; O -1.68 0.94 -2.23; O -1.54 -1.93 1.63; Ga -0.54 -0.28 -3.11; O -3.12 0.07 0.62; O -1.28 -1.76 -2.35; O -1.62 2.79 -0.07; O 1.31 1.48 2.59; O 3.22 0.75 0.18; O 1.21 2.89 -1.29", "formation_energy_eV": {"r²SCAN": -0.28, "HSE06": 0.1, "DD-PBE0": -0.42, "HISS": -0.09, "HSE06, relaxed": 0.03}, "of_which_the_images'_correction_in_r²SCAN_eV": 0.14, "the_hole_as_it_relaxed_in_HSE06_directly,_with_that_method's_lengths_and_spins": {"its_anions": [{"atom": "O", "its_metals_(and_how_many_O_each_has)": "Zn at 2.13 Å (4 O), In at 2.17 Å (5 O), In at 2.20 Å (6 O), In at 2.44 Å (6 O)", "spin": 0.33}], "atoms_with_at_least_0.1_of_the_hole's_spin": [{"atom": "O", "its_metals_(and_how_many_O_each_has)": "Zn at 2.08 Å (4 O), In at 2.13 Å (6 O), In at 2.27 Å (6 O)", "spin": 0.57, "is_the_defect's_own_atom": false}, {"atom": "O", "its_metals_(and_how_many_O_each_has)": "Zn at 2.13 Å (4 O), In at 2.17 Å (5 O), In at 2.20 Å (6 O), In at 2.44 Å (6 O)", "spin": 0.33, "from_the_first_Å": 2.32, "is_the_defect's_own_atom": true}], "from_the_chosen_site_Å": 3.75, "from_the_other_charges'_forms_Å": {"0": 1.8, "−2": 2.7}, "film's_change": {"furthest_move": "O by 1.52 Å", "move_over_0.5_Å": "10 O, 3 Zn and 1 In", "bonds_broken": "4 In–O and 3 Zn–O", "bonds_made": "4 In–O, 1 Ga–O and 2 Zn–O"}, "formation_energy_eV": {"HSE06, relaxed": 0.03}}}, {"charge": "−2", "starting_structures": "39, of which 1 shared their charge with a band, or had no bond to hold it", "it_is": "an oxide ion", "its_anions": [{"atom": "O", "its_metals_(and_how_many_O_each_has)": "Ga at 2.05 Å (5 O), Ga at 2.12 Å (5 O), Zn at 2.13 Å (4 O), In at 2.15 Å (6 O), In at 2.47 Å (6 O)", "Bader_charge_e": -1.34}], "from_the_chosen_site_Å": 6.05, "film's_change": {"furthest_move": "O by 1.50 Å", "move_over_0.5_Å": "11 O, 4 Zn and 2 In", "bonds_broken": "2 In–O and 4 Zn–O", "bonds_made": "4 In–O, 1 Ga–O and 3 Zn–O"}, "atoms_within_3.5_Å_xyz": "O 0.00 0.00 0.00; Ga 0.51 -0.61 1.89; Ga 1.05 1.81 0.38; Zn -0.06 -2.07 -0.50; In -1.88 0.89 0.56; In 0.11 0.47 -2.43; O -1.32 -0.31 2.25; O 1.68 0.84 1.88; O 1.28 1.88 -1.43; O 1.07 -2.19 1.14; O -1.92 1.10 -1.63; O 0.45 -1.57 -2.28; O -0.56 2.57 1.04", "its_own_atoms'_wavenumbers_cm⁻¹": [479, 436, 374], "formation_energy_eV": {"r²SCAN": -1.7, "HSE06": -1.77, "DD-PBE0": -2.97, "HISS": -2.4, "HSE06, relaxed": -1.83}, "of_which_the_images'_correction_in_r²SCAN_eV": 0.52, "to_add_for_a_free_energy_eV": {"against": "0.2 bar of O₂"}}], "between_the_charges'_forms_in_r²SCAN_Å": {"0 and −1": 1.8, "0 and −2": 4.2, "−1 and −2": 2.7}, "levels_from_the_conduction_edge_eV": {"(0/−2)": {"r²SCAN": -1.21, "HSE06": -1.32, "DD-PBE0": -1.9, "HISS": -1.59, "HSE06, relaxed": -1.35}, "(0/−1)": {"r²SCAN": -0.99, "HSE06": -0.78, "DD-PBE0": -1.26, "HISS": -0.88, "HSE06, relaxed": -0.84}, "(−1/−2)": {"r²SCAN": -1.42, "HSE06": -1.87, "DD-PBE0": -2.55, "HISS": -2.3, "HSE06, relaxed": -1.85}}, "those_levels_over_the_valence_edge_eV": {"(0/−2)": {"r²SCAN": 0.29, "HSE06": 1.28, "DD-PBE0": 2.24, "HISS": 1.87, "HSE06, relaxed": 1.29}, "(0/−1)": {"r²SCAN": 0.51, "HSE06": 1.83, "DD-PBE0": 2.88, "HISS": 2.58, "HSE06, relaxed": 1.79}, "(−1/−2)": {"r²SCAN": 0.08, "HSE06": 0.74, "DD-PBE0": 1.6, "HISS": 1.16, "HSE06, relaxed": 0.78}}, "correlation_energy_U,_the_second_electron's_level_less_the_first's_eV": {"r²SCAN": -0.43, "HSE06": -1.09, "DD-PBE0": -1.29, "HISS": -1.43, "HSE06, relaxed": -1.01}, "stablest_of_these_charges_at_the_conduction_edge,_before_any_hop": {"r²SCAN": "−2", "HSE06": "−2", "DD-PBE0": "−2", "HISS": "−2", "HSE06, relaxed": "−2"}, "those_methods_agree_on_it": true, "notes": ["At charge −2, this is the form into which it settled while its hops were searched, 0.44 eV under the first search's lowest in r²SCAN.", "At charge −1, the film doesn't go back once the defect is undone, but in r²SCAN stays 0.18 eV over where it began.", "At charge −2, the film doesn't go back once the defect is undone, but in r²SCAN stays 0.18 eV over where it began.", "At charge −1, r²SCAN's search also reached a form that is 0.21 eV lower, but isn't counted, as it traps its charge on other atoms."], "note_on_the_runs": "A run of rough relaxations has up to four, with the time of all and the steps of the longest.", "run_times": ["rough r²SCAN relaxations of a search, in our DFT code, 47 runs (168 to 169 atoms): 199 to 2,597 s each on 4 vCPUs (AMD EPYC, Intel Xeon).", "relaxations with a learned potential, and not DFT, 2 runs (169 atoms): 7 to 10 s each on one shared H100.", "r²SCAN relaxation and single point, in our DFT code, 9 runs (168 to 169 atoms): 251 to 1,549 s each on 8 vCPUs (AMD EPYC, Intel Xeon).", "single points in HSE06, DD-PBE0, HISS, with the search for lower states, in our DFT code, 5 runs (169 atoms): 43 to 145 s each on one H100.", "HSE06 relaxation and single point, in our DFT code, 7 runs (169 atoms): 25 to 83 s each on one H100.", "r²SCAN force constants by finite differences, in our DFT code, 4 runs (168 to 169 atoms): 239 to 1,549 s each on 8 vCPUs (AMD EPYC, Intel Xeon).", "the molecule O₂ in each method, in our DFT code (2 atoms): 75 s on one H200.", "rough r²SCAN relaxations of a search, in our DFT code (168 atoms): 65 s on 8 vCPUs (AMD EPYC).", "single points in HSE06, DD-PBE0, HISS, with the search for lower states, in our DFT code (168 atoms): 40 s on one H200.", "HSE06 relaxation and single point, in our DFT code (168 atoms): 25 s on one H200.", "single points in r²SCAN, HSE06, DD-PBE0, HISS, with the search for lower states, in our DFT code (168 atoms): 146 s on one H200.", "single points in HSE06, with the search for lower states, in our DFT code (168 atoms): 39 s on one H200."]}